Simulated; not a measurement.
{"material": "GaN with Li on 4.17% of the cation sites and Ti on 8.33% of the cation sites, stress-free", "series": ["GaN with n Li on cation sites and 2n Ti on cation sites, in a cell of 48 formula units, stress-free: the number n changes", "GaN with 2 Li on cation sites and 4 X on cation sites, in a cell of 48 formula units, stress-free: the element X changes"], "method": "Plane-wave PAW DFT in our DFT code, with static nuclei, in a neutral periodic cell of 48 formula units, Ga42Ti4Li2N48. Structures were searched with the learned potential PET-MAD, which also proposed the steps, and relaxed on r²SCAN+rVV10's forces at the k-point (¼, ¼, ¼). Values in r²SCAN, PBEsol and LDA are each relaxed again in that functional, on its own lattice, and HSE06's are single points on the r²SCAN+rVV10 structures. Energies, gaps and charges are taken on four k-points that include Γ, after a search for lower electronic states, which also tries spin in the main method, and in the others if the gap is narrow. A gap is between the last filled and the first empty level there, a defect's included. The smooth cutoff is centred at 570 eV, or 510 eV in HSE06. The cell's size and c/a are free, and it keeps its hexagonal shape. The cations are in one fixed quasi-random arrangement. Coordinations are Hoppe's effective ones, with their weighted bond lengths. The dopants' and vacancies' sites aren't searched again in the reversed state, so it can differ in energy. Uniform reversal is a climbing elastic band on which the columns of atoms along c are held in step. The atoms are otherwise free. A barrier is its top over the starting state. That top wasn't tested for a second unstable direction, so a lower way may lie beside it. The polarisation is half the charge that a reversal moves along c, by Berry phases. Those phases, and the images' and the reversed state's energies, are at (¼, ¼, ¼). The steepest slope is the field along c at which the band's own path would run downhill throughout. Nothing is relaxed in a field, so it only estimates the intrinsic coercive field. Real films switch by nuclei and moving walls, at lower fields. The free path holds no atoms, and its barrier depends on the cell's size. It was searched with PET-MAD, on which its way between the saddles rests. The other methods have only the saddle that is highest in the main one.", "known_errors": ["The checks against measurements give mean differences, for r²SCAN+rVV10 unless another method is named. Our marks were set beforehand. A value's is in brackets, and changes between compositions or stresses have to be within 50% of their size, with 80% going the right way.", "The polarisation, against the remanent one of AlScN, AlBN, AlYN, AlGdN, GaScN and ZnMgO films: 7% off on 15 values (mark 10%); the changes are 37% off; 6 of 6 go the right way. This met our marks.", "The steepest slope of a uniform reversal's energy against its polarisation, in stress-free cells, against alloy films' coercive fields: 4.0 times as large on 9 values (mark 50%). This missed our marks. In clamped AlScN it's 6 times. Films switch by nuclei and moving walls.", "That slope's relative changes, against those of coercive fields: the changes are 39% off; 12 of 14 go the right way. This met our marks.", "Barriers have no measured values. Other dopants weren't checked, nor the effects of vacancies.", "VASP's r²SCAN+rVV10 differs by 1% on 6 barriers (of 228 meV per formula unit on average).", "In undoped crystals, on 24 barriers (of 409 meV per formula unit on average), the differences from the RPA are 3% for r²SCAN+rVV10, 4% for r²SCAN, 8% for PBEsol, 4% for LDA and 2% for HSE06.", "The free path is searched twice, the second time harder, and the lower sound one is kept. ", "Our DFT code warns that the Berry phases' mesh is coarse, but 2×2×4 k-points changed 7 polarisations by 0.2% at most.", "Another quasi-random arrangement of the dopants changed 12 uniform barriers by 4% on average, and 19 meV per formula unit at most."], "starting_state": {"r²SCAN+rVV10": {"a_A": 3.189, "c_A": 5.171, "c_over_a": 1.622, "mean_u": 0.3775, "least_and_most_buckling_of_a_column_A": [0.59, 0.68], "volume_per_cation_site_A3": 22.76, "by_element": {"Ga": {"coordination": 4.0, "bond_A": 1.944, "bader_charge_e": 1.66}, "Ti": {"coordination": 4.0, "bond_A": 1.923, "bader_charge_e": 2.05}, "Li": {"coordination": 3.8, "bond_A": 2.017, "bader_charge_e": 0.87}, "N": {"coordination": 4.0, "bond_A": 1.945, "bader_charge_e": -1.66}}}, "gap_eV": {"r²SCAN+rVV10": 2.07, "HSE06": 2.96}}, "uniform_reversal": {"by the layered hexagonal structure": {"motion": "Each buckled layer flattens, and buckles the other way.", "barrier_meV_per_formula_unit": {"r²SCAN+rVV10": 374.8, "r²SCAN": 382.5, "PBEsol": 353.3, "LDA": 364.5, "HSE06": 379.4}, "polarisation_uC_per_cm2": {"r²SCAN+rVV10": 132.1, "r²SCAN": 131.4, "PBEsol": 131.7, "LDA": 134.4}, "steepest_slope_as_a_field_there_and_back_MV_per_cm": {"r²SCAN+rVV10": [34.6, 34.1], "r²SCAN": [34.9, 34.5], "PBEsol": [32.9, 32.3], "LDA": [34.0, 33.3]}, "reversed_state's_energy_meV_per_formula_unit": {"r²SCAN+rVV10": -5.0, "r²SCAN": -5.0, "PBEsol": -5.0, "LDA": -5.3}, "r²SCAN+rVV10": {"anions'_mean_travel_against_the_cations_A": 1.266, "effective_charge_of_an_anion_over_that_travel_e": -2.96, "images": {"charge_switched_uC_per_cm2": [0.0, 6.4, 17.2, 34.9, 61.4, 94.4, 130.4, 169.0, 203.1, 229.9, 247.3, 257.8, 264.1], "energy_meV_per_formula_unit": [0.0, 19.9, 73.0, 153.1, 252.4, 340.4, 375.3, 335.6, 242.1, 142.4, 64.6, 14.0, -5.0], "largest_force_left_eV_per_A": 0.06}}, "top": {"r²SCAN+rVV10": {"a_A": 3.321, "c_A": 4.631, "c_over_a": 1.394, "mean_u": 0.4985, "least_and_most_buckling_of_a_column_A": [0.0, 0.02], "volume_per_cation_site_A3": 22.12, "by_element": {"Ga": {"coordination": 3.7, "bond_A": 1.95, "bader_charge_e": 1.7}, "Ti": {"coordination": 4.1, "bond_A": 1.959, "bader_charge_e": 2.06}, "Li": {"coordination": 3.6, "bond_A": 2.029, "bader_charge_e": 0.88}, "N": {"coordination": 3.7, "bond_A": 1.954, "bader_charge_e": -1.7}}}, "gap_eV": {"r²SCAN+rVV10": 1.91, "HSE06": 2.74}}}}, "lowest_free_path_found": {"search": "PET-MAD relaxed 10 paths, towards 1 reversed state. The one that was kept, by its r²SCAN+rVV10 top, began as the route by the layered hexagonal structure, taken by single columns. It has 23 high summits in PET-MAD, of which r²SCAN+rVV10 refined 1.", "barrier_meV_per_formula_unit": {"r²SCAN+rVV10": 93.2, "r²SCAN": 87.4, "PBEsol": 86.6, "LDA": 93.1, "HSE06": 83.4}, "r²SCAN+rVV10": {"barrier_eV_per_cell": 4.47, "barrier_over_the_lowest_uniform_one": 0.25, "columns_at_the_top": {"under a fifth of the way": 14, "on their way": 1, "over four fifths of the way": 9}}, "top": {"r²SCAN+rVV10": {"a_A": 3.201, "c_A": 5.251, "c_over_a": 1.641, "mean_u": 0.4754, "least_and_most_buckling_of_a_column_A": [-0.73, 0.67], "volume_per_cation_site_A3": 23.3, "by_element": {"Ga": {"coordination": 3.9, "bond_A": 1.94, "bader_charge_e": 1.67}, "Ti": {"coordination": 3.9, "bond_A": 1.918, "bader_charge_e": 2.04}, "Li": {"coordination": 3.8, "bond_A": 2.022, "bader_charge_e": 0.87}, "N": {"coordination": 3.9, "bond_A": 1.941, "bader_charge_e": -1.67}}}, "gap_eV": {"r²SCAN+rVV10": 2.09, "HSE06": 2.98}}}, "changes": {"from": "GaN, stress-free", "the barrier to uniform reversal by the layered hexagonal structure, in meV per formula unit": {"r²SCAN+rVV10": -115.4, "r²SCAN": -112.9, "PBEsol": -114.8, "LDA": -122.5, "HSE06": -110.3, "methods_agree_on_the_sign": "yes"}, "the barrier on the lowest free path found, in meV per formula unit": {"r²SCAN+rVV10": -33.0, "r²SCAN": -32.6, "PBEsol": -31.9, "LDA": -33.5, "HSE06": -33.0, "methods_agree_on_the_sign": "yes"}, "the polarisation that reverses by the layered hexagonal structure, in μC/cm²": {"r²SCAN+rVV10": -2.1, "r²SCAN": -2.1, "PBEsol": -2.0, "LDA": -2.2, "methods_agree_on_the_sign": "yes"}}, "r²SCAN+rVV10_structure_at_the_top_by_the_layered_hexagonal_structure": {"cell_A": [[9.963, 0.0, 0.0], [0.0, 11.505, 0.0], [0.0, 0.0, 9.262]], "fractional_positions": {"Ga": "0.9992 0.9989 0.9706; 0.1659 0.2506 0.9686; 0.0021 0.1649 0.2204; 0.1687 0.4191 0.2168; 0.9985 0.9979 0.4688; 0.1641 0.2517 0.4702; 0.9995 0.1658 0.7187; 0.1641 0.4160 0.7211; 0.0005 0.5031 0.9661; 0.1699 0.7469 0.9489; 0.0066 0.6716 0.2196; 0.1674 0.9128 0.2157; 0.9968 0.5029 0.4729; 0.1677 0.7471 0.4919; 0.9943 0.6715 0.7203; 0.1641 0.9176 0.7241; 0.3337 0.9990 0.9693; 0.5004 0.2497 0.9736; 0.3308 0.1666 0.2176; 0.4949 0.4155 0.2190; 0.5019 0.2506 0.4656; 0.3326 0.1660 0.7215; 0.3338 0.5030 0.9581; 0.5010 0.7462 0.9669; 0.3346 0.6700 0.2157; 0.4982 0.9125 0.2160; 0.5017 0.7467 0.4733; 0.5020 0.9140 0.7239; 0.6672 0.9987 0.9714; 0.8334 0.2498 0.9649; 0.6661 0.1639 0.2201; 0.6679 0.9984 0.4683; 0.8333 0.2502 0.4741; 0.6680 0.1641 0.7194; 0.8319 0.4190 0.7214; 0.6655 0.5047 0.9874; 0.8300 0.7476 0.9907; 0.8350 0.9164 0.2198; 0.6685 0.5043 0.4509; 0.8302 0.7473 0.4488; 0.6685 0.6710 0.7178; 0.8332 0.9133 0.7196", "Ti": "0.3337 0.9995 0.4704; 0.5051 0.4153 0.7193; 0.3314 0.5034 0.4811; 0.8349 0.4138 0.2167", "Li": "0.3365 0.6696 0.7297; 0.6638 0.6696 0.2216", "N": "0.0036 0.0003 0.2201; 0.1666 0.2523 0.2202; 0.9989 0.1664 0.4673; 0.1623 0.4185 0.4707; 0.9978 0.0017 0.7179; 0.1656 0.2492 0.7171; 0.9999 0.1670 0.9703; 0.1683 0.4177 0.9658; 0.0015 0.5009 0.2172; 0.1697 0.7512 0.2219; 0.9995 0.6663 0.4681; 0.1678 0.9164 0.4715; 0.9978 0.5003 0.7204; 0.1603 0.7533 0.7181; 0.0010 0.6672 0.9702; 0.1681 0.9170 0.9666; 0.3316 0.0020 0.2287; 0.4980 0.2492 0.2197; 0.3333 0.1695 0.4706; 0.5035 0.4176 0.4785; 0.3334 0.0006 0.7097; 0.5015 0.2476 0.7182; 0.3332 0.1662 0.9671; 0.4995 0.4166 0.9586; 0.3340 0.4988 0.2302; 0.4963 0.7522 0.2265; 0.3317 0.6630 0.4641; 0.4981 0.9192 0.4693; 0.3354 0.4902 0.7059; 0.5037 0.7536 0.7124; 0.3338 0.6644 0.9779; 0.4988 0.9170 0.9692; 0.6649 0.9991 0.2204; 0.8340 0.2477 0.2180; 0.6673 0.1671 0.4672; 0.8333 0.4160 0.4573; 0.6682 0.0006 0.7179; 0.8333 0.2522 0.7196; 0.6665 0.1670 0.9708; 0.8335 0.4168 0.9796; 0.6650 0.4880 0.2177; 0.8401 0.7517 0.2182; 0.6688 0.6640 0.4829; 0.8330 0.9157 0.4654; 0.6680 0.4981 0.7192; 0.8338 0.7522 0.7196; 0.6670 0.6652 0.9547; 0.8331 0.9168 0.9726"}}, "run_times": ["one route's r²SCAN+rVV10 relaxations and elastic bands in our DFT code, with starts and steps from PET-MAD (96 atoms): 823 s on 8 vCPUs (AMD EPYC 9755).", "a search for paths with PET-MAD, and its r²SCAN+rVV10 saddles in our DFT code, 2 runs (96 atoms): 2,041 to 4,416 s each on 16 vCPUs (Intel Xeon 6975P-C).", "r²SCAN+rVV10 single points in our DFT code, with a search for lower electronic states and Bader charges (96 atoms): 882 s on 8 vCPUs (AMD EPYC 9755).", "the phases, bands and saddle relaxed again in r²SCAN, in our DFT code, with steps from PET-MAD (96 atoms): 569 s on 8 vCPUs (AMD EPYC 9755).", "r²SCAN single points in our DFT code, with a search for lower electronic states (96 atoms): 536 s on 8 vCPUs (AMD EPYC 9755).", "the phases, bands and saddle relaxed again in PBEsol, in our DFT code, with steps from PET-MAD (96 atoms): 376 s on 8 vCPUs (AMD EPYC 9755).", "PBEsol single points in our DFT code, with a search for lower electronic states (96 atoms): 97 s on 8 vCPUs (AMD EPYC 9755).", "the phases, bands and saddle relaxed again in LDA, in our DFT code, with steps from PET-MAD (96 atoms): 516 s on 8 vCPUs (AMD EPYC 9755).", "LDA single points in our DFT code, with a search for lower electronic states (96 atoms): 88 s on 8 vCPUs (AMD EPYC 9755).", "HSE06 single points in our DFT code, with a search for lower electronic states (96 atoms): 42 s on one H100.", "r²SCAN+rVV10 single points in our DFT code, with a search for lower electronic states and Berry phases (96 atoms): 639 s on 8 vCPUs (AMD EPYC 9755).", "r²SCAN single points in our DFT code, with a search for lower electronic states and Berry phases (96 atoms): 507 s on 8 vCPUs (AMD EPYC 9755).", "PBEsol single points in our DFT code, with a search for lower electronic states and Berry phases (96 atoms): 157 s on 8 vCPUs (AMD EPYC 9755).", "LDA single points in our DFT code, with a search for lower electronic states and Berry phases (96 atoms): 126 s on 8 vCPUs (AMD EPYC 9755)."]}